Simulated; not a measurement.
{"formula": "Ir2Al5", "space_group": "Cccm", "property": "plasma frequency and Fermi velocity", "method": {"name": "r²SCAN", "program": "The DFT code and BoltzTraP2 26.3.1", "known_error": "In our tests on 28 metals, its plasma frequencies missed the measured ones by 13% in the median and were mostly too high, most of all in the magnets Fe and FeSn, at 1.7 and 2.6 times the measured."}, "notes": ["BoltzTraP2 interpolated the bands from 3097 irreducible k-points. The sums over the Fermi surface are at 300 K, without spin–orbit coupling. The plasma frequency is Drude's, unscreened. All electrons are taken to have one mean free path λ, which isn't calculated. Correlations that make electrons heavier are left out."], "caution": "The crystal's structure or ground state is in some doubt; see the notes after the results.", "structure": {"cell": {"a": 6.457, "b": 12.117, "c": 5.343}, "sites": [["Ir", "8l", 0.2405, 0.3742, 0], ["Al", "4a", 0, 0, 0.25], ["Al", "8h", 0, 0.2356, 0.25], ["Al", "8l", 0.1497, 0.5777, 0]], "relaxed_in": "r²SCAN", "starting_structure": "a calculated one from the Alexandria database"}, "values": {"plasma_frequency_eV": 4.58, "rms_fermi_velocity_1e5_m_per_s": 7.41, "resistivity_times_mean_free_path_1e-16_ohm_m2": 18.3, "lowest_plasma_frequency_eV": 3.02, "highest_plasma_frequency_eV": 5.2, "resistivity_times_mean_free_path_along_best_axis_1e-16_ohm_m2": 14.0, "resistivity_times_mean_free_path_along_worst_axis_1e-16_ohm_m2": 39.3}, "ground_state": {"method": "r²SCAN", "program": "dft", "energy_above_hull_meV_per_atom": 58, "magnetic_order": "none"}, "notes_on_the_results": {"notes": ["The plasma frequency is 5.20 eV along c, 5.17 along a and 3.02 along b, with a root mean square of 4.58. On their own k-mesh, these sums have 0.22 states per eV and atom at the Fermi level.", "The resistivity times λ is 14.0 × 10⁻¹⁶ Ω m² along c, 14.8 along a and 39.3 along b, with a harmonic mean of 18.3.", "The remaining notes are on the crystal's structure and ground state.", "The crystal lies 58 meV per atom above another structure of this formula, one built by analogy with a form of Rh₂Al₅, in space group P6_3/mmc."]}, "run_times": {"this_property": ["r²SCAN single point with band energies, 11 runs (14 atoms, 252 k-points): from 6 s (bands at 69 k-points) to 45 s (bands at 1,164 k-points) on 16 vCPUs, summing to 2.9 min.", "BoltzTraP2, band interpolation and Boltzmann transport, 5 runs (14 atoms): from 4 s (5 bands, 69 irreducible k-points) to 58 s (6 bands, 3,097 irreducible k-points) on 4 vCPUs (AMD EPYC), summing to 82 s.", "Together these used 52 vCPU-minutes."]}}